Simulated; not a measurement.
{"formula": "CdSnSbP", "space_group": "I2_12_12_1", "property": "spin–orbit splittings at the band edges", "method": {"name": "r²SCAN with spin–orbit coupling", "program": "dft", "known_error": "In our tests on 11 semiconductors with no atom heavier than tellurium, r²SCAN's split-off energies were typically 5% under the measured ones (in Carrier and Wei, arXiv:cond-mat/0403409), while its gaps are usually too narrow, and its spin splittings have had only one test against measurement (Sakano et al., arXiv:1205.3005)."}, "notes": ["The bands, and so the gap, were made self-consistent with spin–orbit coupling, with no atom moved."], "caution": "The crystal's structure or ground state is in some doubt; see the notes after the results.", "values": {"r²SCAN_gap_without_the_coupling_eV": 0.1, "r²SCAN_gap_with_the_coupling_eV": 0.0}, "structure": {"cell": {"a": 6.127, "b": 6.264, "c": 12.297}, "sites": [["Cd", "4c", 0, 0.25, 0.1033], ["Sn", "4c", 0, 0.25, 0.6175], ["Sb", "4a", 0.2352, 0, 0.25], ["P", "4b", 0.25, 0.5161, 0]], "relaxed_in": "r²SCAN+rVV10", "starting_structure": "a calculated one from the Open Quantum Materials Database"}, "ground_state": {"method": "r²SCAN+rVV10", "program": "dft", "energy_above_hull_meV_per_atom": 44, "magnetic_order": "none"}, "notes_on_the_results": {"notes": ["With the coupling any gap is under 0.05 eV in this functional, so there are no band edges to tell of.", "HSE06 with the coupling keeps a gap, of 0.23 eV.", "The remaining notes are on the crystal's structure and ground state.", "In r²SCAN+rVV10, a gap as narrow as this crystal's is often half the real one, or less."]}, "run_times": {"this_property": ["r²SCAN single point, 2 runs (8 atoms): 5 s (36 k-points) and 14 s (180 k-points) on 4 vCPUs (AMD EPYC).", "r²SCAN single point with band energies, 3 runs (8 atoms, 96 k-points): from 12 s (bands at 4 k-points) to 27 s (bands at 95 k-points) on 4 vCPUs (AMD EPYC), summing to 51 s.", "r²SCAN+SOC single point with band energies (8 atoms, 72 k-points, with a search for the band edges): 1.8 min on 16 vCPUs (AMD EPYC).", "Together these used 33 vCPU-minutes."]}}